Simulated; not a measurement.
{"formula": "Mo2O2(PO4)(P2O7)", "space_group": "P-1", "property": "orbital make-up of the electronic states", "method": {"name": "r²SCAN+U (U = 2.7 eV on Mo), with Löwdin's projections of the states", "program": "our DFT code", "known_error": "In our tests on eleven compounds of Cr to Ni, VASP's U, which acts on other orbitals than our DFT code's, gave the d states 1 to 9 points more of the valence edge, in one made the lowest empty state another band's, and moved the d states' centre up by up to 0.4 eV and the anion's p down by up to 0.6 in the five where those were compared, while another choice of orbitals often changes a share by 10 to 60% of itself."}, "notes": ["Our DFT code projects the states on free atoms' orbitals, made orthogonal by Löwdin's method, and our own script averages over energy, so counts and shares are approximate.", "A shell's centre is the mean energy of the middle 80% of its filled states, over all its element's atoms, and its marks are the means around their 10% and 90% points. Its count includes its share of the bonds, so a formally empty shell has one too.", "What a shell has below the lowest energy that is counted, as in the 2s bands of N, O and F, is left out, so its count can be short.", "Energies are from the valence-band top, and states are counted down to −12 eV. A shell may have gaps between its marks, so its centre is a mean and needn't be a level. Weight in a distant band can pull a mark far out, and the centre too.", "The U lowers the filled states of the shell that it acts on and raises the empty ones, so these figures depend on its size.", "The shares of the highest filled and the lowest empty state are means over any states that are degenerate with them. Those within 0.3 eV can differ, since a flatter band nearby can outweigh that state.", "The rest of the states lies in shells that aren't named, such as most elements' outer s, or in no orbital, as between the atoms. Most metals' empty p shells aren't projected on, so their neighbours' counts and shares take in part of that weight.", "The remaining notes are on the crystal's structure and ground state.", "The gap in r²SCAN+U may be too narrow, but a U on Mo or W can also open a gap in a crystal that is really a metal.", "r²SCAN+U can choose the wrong magnetic order, or give one to a crystal that really has none.", "A U can give moments to a compound with one d electron that really has none, as it does the metal SrVO₃, and VO₂, whose ions really pair."], "caution": "The crystal's structure or ground state is in some doubt; see the notes after the results.", "values": {"filled_shells": {"Mo 4d": {"electrons_per_atom": 3.4, "centre_eV": -5.19, "lower_mark_eV": -8.4, "upper_mark_eV": -1.9}, "P 3p": {"electrons_per_atom": 1.0, "centre_eV": -6.48, "lower_mark_eV": -9.1, "upper_mark_eV": -3.2}, "O 2p": {"electrons_per_atom": 4.9, "centre_eV": -4.09, "lower_mark_eV": -7.9, "upper_mark_eV": -1.8}}, "shares_within_0.3_eV_of_the_valence_band_top_percent": {"Mo 4d": 49, "O 2p": 45, "P 3p": 2, "the rest": 4}, "shares_within_0.3_eV_of_the_conduction_band_bottom_percent": {"Mo 4d": 66, "O 2p": 26, "P 3p": 3, "the rest": 5}, "shares_of_the_highest_filled_state_percent": {"O 2p": 50, "Mo 4d": 45, "P 3p": 2, "the rest": 3}, "shares_of_the_lowest_empty_state_percent": {"Mo 4d": 67, "O 2p": 24, "P 3p": 3, "the rest": 5}, "other_spins_edge_below_the_valence_band_top_eV": 1.29, "other_spins_edge_above_the_conduction_band_bottom_eV": 0.02, "top_and_bottom_have_opposite_spins": false}, "structure": {"cell": {"a": 6.346, "b": 7.489, "c": 11.424, "alpha": 77.24, "beta": 86.49, "gamma": 77.95}, "sites": [["Mo", "2i", 0.1932, 0.2033, 0.1004], ["Mo", "2i", 0.2499, 0.1957, 0.5964], ["P", "2i", 0.1163, 0.4585, 0.321], ["P", "2i", 0.2557, 0.7879, 0.3336], ["P", "2i", 0.2729, 0.947, 0.8863], ["O", "2i", 0.0695, 0.7938, 0.4238], ["O", "2i", 0.1073, 0.8204, 0.8916], ["O", "2i", 0.1113, 0.4622, 0.6487], ["O", "2i", 0.1325, 0.3558, 0.216], ["O", "2i", 0.1762, 0.372, 0.9771], ["O", "2i", 0.2342, 0.1146, 0.7841], ["O", "2i", 0.2501, 0.3314, 0.4232], ["O", "2i", 0.2387, 0.6251, 0.2648], ["O", "2i", 0.2397, 0.967, 0.2412], ["O", "2i", 0.2558, 0.0062, 1.008], ["O", "2i", 0.3293, 0.9747, 0.5855], ["O", "2i", 0.4692, 0.7261, 0.3966], ["O", "2i", 0.4963, 0.8192, 0.8819]], "relaxed_in": "r²SCAN+U (U = 2.7 eV on Mo)", "starting_structure": "a calculated one from the Materials Project"}, "ground_state": {"method": "r²SCAN+U", "program": "our DFT code", "energy_above_hull_meV_per_atom": 3, "magnetic_order": "ferromagnetic", "kind_of_order_is_decided_in_this_method": false}, "notes_on_the_results": {"notes": ["The remaining notes are on the crystal's structure and ground state.", "Started from a learned potential's guess instead, DFT relaxes the crystal into another form, with space group P-1 and 14.20 Å³ per atom, which is 4 meV per atom lower.", "The magnetic order is undecided, since the lowest states are too close to rank with confidence.", "The gap depends on the order: in r²SCAN+U and on the same k-points, another state, with opposed spins and no net moment, has a gap that is 0.07 eV wider.", "The electrons with a U may settle in several states, and this is the lowest that a search found in this cell."]}, "run_times": {"this_property": ["Our DFT code, r²SCAN+U single point with density of states (36 atoms, 60 k-points, 360-point k-mesh for the density of states, spin-polarised): 7.2 min on 16 vCPUs (Intel Xeon)."]}}